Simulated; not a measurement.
{"formula": "NaSbS2", "space_group": "C2/c", "property": "cell", "units": {"volume": "Å³ per atom", "a": "Å", "b": "Å", "c": "Å", "α": "degrees", "β": "degrees", "γ": "degrees"}, "notes": ["A calculated cell leaves out zero-point and thermal expansion, unless its method names them.", "The starting structure is a measured one from the Crystallography Open Database, with 8 atoms in the primitive cell.", "It was published in P-1, but has C2/c within 0.1 Å.", "A method without structure_from relaxed the crystal itself. Its time sums all of its runs on this crystal, with any search of magnetic orders. A method with structure_from starts from that ground state, whose runs its time leaves out, and so does one with relaxed_again_from, which then relaxes the crystal by its own method. Runs on elements and free atoms, which many crystals share, are mostly left out too. Machines differ, so like runs' times can differ severalfold. K-points are counted before symmetry."], "calculated": {"the local density approximation": [{"method": "LDA", "program": "our DFT code", "values": {"volume": 21.97}, "vCPU_hours": 0.35, "longest_run": "Our DFT code, LDA single point (8 atoms, 4×4×4 k-mesh, spin-polarised): 35 s on 4 vCPUs (Intel Xeon)"}], "GGAs": [{"method": "AM05", "program": "VASP 6.6.1", "values": {"volume": 24.02}}, {"method": "BLYP", "program": "our DFT code", "values": {"volume": 27.04}, "vCPU_hours": 0.27, "longest_run": "Our DFT code, BLYP relaxation (8 atoms, 180 k-points, 8 steps): 40 s on 16 vCPUs (AMD EPYC)"}, {"method": "PBE", "program": "VASP 6.6.1", "values": {"volume": 24.84}}, {"method": "PBE", "program": "our DFT code", "values": {"volume": 24.89}, "vCPU_hours": 0.28, "longest_run": "Our DFT code, PBE single point (8 atoms, 4×4×4 k-mesh, spin-polarised): 36 s on 4 vCPUs (Intel Xeon)"}, {"method": "PBEsol", "program": "our DFT code", "values": {"volume": 23.17}, "vCPU_hours": 0.27, "longest_run": "Our DFT code, PBEsol single point (8 atoms, 4×4×4 k-mesh, spin-polarised): 37 s on 4 vCPUs (Intel Xeon)"}, {"method": "PBEsol", "program": "VASP 6.6.1", "values": {"volume": 23.23}}, {"method": "revPBE", "program": "our DFT code", "values": {"volume": 26.6}, "vCPU_hours": 0.25, "longest_run": "Our DFT code, revPBE single point with band energies (8 atoms, 48 k-points, bands at 198 k-points): 23 s on 4 vCPUs (Intel Xeon)"}, {"method": "RPBE", "program": "our DFT code", "values": {"volume": 27.05}, "vCPU_hours": 0.29, "longest_run": "Our DFT code, RPBE relaxation (8 atoms, 180 k-points, 8 steps): 41 s on 16 vCPUs (AMD EPYC)"}], "GGAs with dispersion forces": [{"method": "BEEF-vdW", "program": "VASP 6.6.1", "values": {"volume": 25.17}}, {"method": "optB86b-vdW", "program": "VASP 6.6.1", "values": {"volume": 23.65}}, {"method": "optB88-vdW", "program": "VASP 6.6.1", "values": {"volume": 24.04}}, {"method": "PBE+D3", "program": "our DFT code", "values": {"volume": 22.8}, "vCPU_hours": 0.24, "longest_run": "Our DFT code, PBE+D3 single point (8 atoms, 4×4×4 k-mesh, spin-polarised): 36 s on 4 vCPUs (Intel Xeon)"}, {"method": "rev-vdW-DF2", "program": "VASP 6.6.1", "values": {"volume": 23.78}}, {"method": "revPBE+D3", "program": "our DFT code", "values": {"volume": 22.16}, "vCPU_hours": 0.29, "longest_run": "Our DFT code, revPBE+D3 single point with band energies (8 atoms, 150 k-points, bands at 91 k-points): 23 s on 4 vCPUs (Intel Xeon)"}, {"method": "rVV10", "program": "VASP 6.6.1", "values": {"volume": 24.24}}, {"method": "vdW-DF-cx", "program": "VASP 6.6.1", "values": {"volume": 23.55}}, {"method": "vdW-DF2", "program": "VASP 6.6.1", "values": {"volume": 26.17}}, {"method": "vdW-DF3-opt2", "program": "VASP 6.6.1", "values": {"volume": 23.51}}], "meta-GGAs": [{"method": "LAK", "program": "VASP 6.6.1", "values": {"volume": 25.02, "a": 5.94, "b": 5.94, "c": 6.936, "α": 113.81, "β": 113.88, "γ": 90.72}}, {"method": "MS2", "program": "VASP 6.6.1", "values": {"volume": 23.82}, "notes_on_the_results": {"notes": ["With the PAW file Sb_sv_GW, MS2's forces can be rough on this run's grid, so the atoms' positions and the cell may be slightly off, and with them the gap and its edges' k-points."]}}, {"method": "OFR2", "program": "VASP 6.6.1", "values": {"volume": 23.38}}, {"method": "r²SCAN", "program": "our DFT code", "values": {"volume": 24.36}, "vCPU_hours": 0.26, "longest_run": "Our DFT code, r²SCAN relaxation (8 atoms, 240 k-points, 9 steps): 2.1 min on 4 vCPUs (AMD EPYC 7R13)"}, {"method": "r²SCAN", "program": "VASP 6.6.1", "values": {"volume": 24.27}}, {"method": "r²SCAN", "program": "ABINIT 10.8.3", "values": {"volume": 24.43}}, {"method": "r²SCAN+D3", "program": "our DFT code", "values": {"volume": 23.46}, "vCPU_hours": 0.29, "longest_run": "Our DFT code, r²SCAN+D3 single point (8 atoms, 4×4×4 k-mesh, spin-polarised): 40 s on 4 vCPUs (Intel Xeon)"}, {"method": "r²SCAN+D4", "program": "our DFT code", "values": {"volume": 23.81}, "vCPU_hours": 0.29, "longest_run": "Our DFT code, r²SCAN+D4 single point (8 atoms, 4×4×4 k-mesh, spin-polarised): 41 s on 4 vCPUs (Intel Xeon)"}, {"method": "r²SCAN+rVV10", "program": "our DFT code", "values": {"volume": 23.65}, "vCPU_hours": 0.28, "longest_run": "Our DFT code, r²SCAN+rVV10 single point (8 atoms, 4×4×4 k-mesh, spin-polarised): 42 s on 4 vCPUs (Intel Xeon)"}, {"method": "r²SCAN-L", "program": "VASP 6.6.1", "values": {"volume": 24.18}}, {"method": "SCAN", "program": "VASP 6.6.1", "values": {"volume": 23.77}}], "hybrid functionals": [{"method": "B3LYP", "program": "our DFT code", "values": {"volume": 26.29}, "vCPU_hours": 0.63, "longest_run": "Our DFT code, r²SCAN relaxation (8 atoms, 240 k-points, 9 steps): 2.1 min on 4 vCPUs (AMD EPYC 7R13)"}, {"method": "HSE06", "program": "our DFT code", "values": {"volume": 24.65}, "vCPU_hours": 0.61, "longest_run": "Our DFT code, r²SCAN relaxation (8 atoms, 240 k-points, 9 steps): 2.1 min on 4 vCPUs (AMD EPYC 7R13)"}, {"method": "HSE06", "program": "VASP 6.6.1", "values": {"volume": 24.59}}, {"method": "HSE06+D3", "program": "our DFT code", "values": {"volume": 22.26}, "vCPU_hours": 0.8, "longest_run": "Our DFT code, r²SCAN+rVV10 single point (8 atoms, 4×4×4 k-mesh, spin-polarised): 42 s on 4 vCPUs (Intel Xeon)"}, {"method": "HSEsol", "program": "our DFT code", "values": {"volume": 23.53}, "vCPU_hours": 1.2, "longest_run": "Our DFT code, HSEsol relaxation (8 atoms, 36 k-points, 5 steps): 2.3 min on 16 vCPUs (AMD EPYC)"}, {"method": "PBE0", "program": "our DFT code", "values": {"volume": 24.62}, "vCPU_hours": 0.65, "longest_run": "Our DFT code, r²SCAN relaxation (8 atoms, 240 k-points, 9 steps): 2.1 min on 4 vCPUs (AMD EPYC 7R13)"}, {"method": "r²SCAN0", "program": "our DFT code", "values": {"volume": 24.31}, "vCPU_hours": 0.6, "longest_run": "Our DFT code, r²SCAN relaxation (8 atoms, 240 k-points, 9 steps): 2.1 min on 4 vCPUs (AMD EPYC 7R13)"}, {"method": "r²SCANh", "program": "our DFT code", "values": {"volume": 24.36}, "vCPU_hours": 0.62, "longest_run": "Our DFT code, r²SCAN relaxation (8 atoms, 240 k-points, 9 steps): 2.1 min on 4 vCPUs (AMD EPYC 7R13)"}]}}